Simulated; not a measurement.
{"formula": "La3Rh7B2", "space_group": "I4/mmm", "property": "magnetic ground state among collinear orders", "method": {"name": "r²SCAN", "program": "dft", "known_error": "On metals with no moment on V to Ni or in an f shell in our tests, it told rightly whether a magnet has a net moment or is an antiferromagnet in 4 of 7, gave moments to 7 of 18 that have no magnetic order, and made weak magnets' moments several times too large. Its competing phases and elements may have used any of our builds. Put on one zero, their energies agreed within 0.13 meV per atom in nine of ten, but about one magnetic run in fifty ended in another state."}, "notes": ["The moments are spins alone, and a site's is that within a sphere whose radius is about 0.4 of its atom's shortest bond.", "A label such as Rh1 counts that element's sites, in the structure's order."], "caution": "Some of these results are doubtful; see the notes after them.", "structure": {"cell": {"a": 4.272, "c": 22.27}, "sites": [["La", "2a", 0, 0, 0], ["La", "4e", 0, 0, 0.1958], ["Rh", "2b", 0, 0, 0.5], ["Rh", "4e", 0, 0, 0.3141], ["Rh", "8g", 0, 0.5, 0.0983], ["B", "4e", 0, 0, 0.4063]], "relaxed_in": "r²SCAN", "starting_structure": "a calculated one from the Alexandria database"}, "values": {"magnetic_order": "ferromagnetic", "kind_of_order_is_decided_in_this_method": false, "net_moment_μB_per_formula_unit": 0.42, "magnetisation_T": 0.024, "site_moments_μB": {"Rh1": 0.1, "Rh3": 0.08}, "spin_polarisation_at_fermi_level_percent": -15, "list_of_orders": [{"order": "parallel spins", "energy_meV_per_magnetic_atom": 0}, {"order": "no moments", "energy_meV_per_magnetic_atom": 0.3}]}, "ground_state": {"method": "r²SCAN", "program": "dft", "energy_above_hull_meV_per_atom": 72}, "notes_on_the_results": {"notes": ["By their coarse meshes of k-points, the list's energies can be several meV off.", "The polarisation is averaged over about 0.1 eV, and is negative since it favours the minority spin.", "The magnetic order is undecided, since the lowest states are too close to rank with confidence. One of them has no moments, and the values are for another. DFT often gives a metal weak moments that the real one lacks, so this one's may not be real.", "This is the lowest state found from seven collinear starts. The list's distances and energies, per magnetic atom, are from rougher runs with fewer k-points, on the structure relaxed from parallel spins. With the full k-points, and relaxed only where that promised a gain, the best other state lies 0.5 meV per magnetic atom higher. The atoms that count as magnetic here are 5/7 of the Rh."]}}